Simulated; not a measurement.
{"material": "amorphous Si₈₀P₂₀ oxide", "family": "silicate glasses and oxynitrides", "design": {"base": "Si", "second": "P", "second_percent": 20, "third": null, "third_percent": 0, "fourth": null, "fourth_percent": 0, "nitrogen": 0}, "nominal_atomic_percent": {"O": 67.74, "P": 6.45, "Si": 25.81}, "method": "One cell of this glass, which learned potentials quenched from the melt and DFT then relaxed. One cell's values scatter about the glass's. Springs kept the hot anions from pairing. So fast a quench leaves more disorder than a real glass has, and the composition may really crystallise or unmix. VASP then calculated the cells in r²SCAN+rVV10 at one k-point, without spin. A cell counts as relaxed if no force is over 0.15 eV/Å. A learned potential proposes how the ions follow a strain or a field, and directions in which it slides are pinned. That can leave one cell's modulus a fifth too high. The moduli are Voigt's averages, an upper bound. Neighbours are counted within 1.32 times the cation's usual distance to its three nearest anions, and their means are over the cations. The mean bond length averages each kind of bond's median. The formation energy is from the elements' crystals and molecules, whose runs had their own cutoff and k-meshes, with no correction. The electrons' responses are plain r²SCAN's. The spectrum is of independent electrons on a finer mesh, with the empty bands raised by HSE06's shift. Tauc's line is fitted where α is 30,000 to 200,000 per cm, and no gap is given where it ends well below the cells' lowest transitions. The index is at 633 nm, from ε∞ in a finite field, with that spectrum's dispersion.", "check_against_measurements": {"summary": "Against measurements on dense films and bulk glasses of oxides and oxynitrides, this method's mean error, and its root-mean-square error in a change, were: density 1% low and 5% (45 cases); Young's modulus 18% low and 21% (29 cases); index 1% high and 3% (34 cases); dielectric constant κ 3% low and 37% (76 cases); Tauc gap 13% low and 23% (31 cases, and 1 with no value). Over amorphous materials of all sorts, they were 1% high and 2% for 50 bond lengths, and 1% high and 13% for 53 coordination numbers. No formation energy or thermal conductivity was compared.", "properties": {"density": {"bar": "met", "least_change_taken_as_resolved": "12%"}, "Young's modulus": {"bar": "missed, with an error in a change of 21% (23% among films), against a bar of 11% and 64% for predicting no change", "least_change_taken_as_resolved": "26%"}, "refractive index": {"bar": "missed, with an error in a change of 4.1% among films, against a bar of 3.5% and 19% for predicting no change", "least_change_taken_as_resolved": "7%"}, "dielectric constant κ": {"bar": "missed, with an error in a change of 37% (45% among films), against a bar of 15% and 90% for predicting no change", "least_change_taken_as_resolved": "45%"}, "Tauc gap": {"bar": "missed, with an error in a change of 23%, against a bar of 9% and 39% for predicting no change", "least_change_taken_as_resolved": "26%"}, "mean bond length": {"bar": "missed, with an error in a change of 2.7% among films, against a bar of 2% and 22% for predicting no change", "least_change_taken_as_resolved": "4%"}, "mean coordination number": {"bar": "missed, with an error in a change of 13% (15% among films), against a bar of 10% and 69% for predicting no change", "least_change_taken_as_resolved": "17%"}}}, "atoms_in_the_cell": {"O": 65, "P": 6, "Si": 25}, "density_g_per_cm3": 2.214, "youngs_modulus_gpa": 60.215, "mean_coordination": 4.032, "mean_bond_length_angstrom": 1.607, "formation_energy_ev_per_atom": -2.802, "static_dielectric_constant": 3.947, "refractive_index": 1.46, "tauc_gap_ev": 7.762, "bulk_modulus_gpa": 38.162, "shear_modulus_gpa": 24.339, "electronic_dielectric_constant": 2.11, "hse06_gap_between_levels_at_gamma_ev": 6.093, "failures": [], "structure_from_the_learned_potential": {"cubic_cell_side_angstrom": 11.312, "positions_angstrom": {"O": [[7.656, 9.131, 7.963], [6.876, 3.3, 3.804], [9.001, 10.528, 0.926], [0.507, 3.606, 7.275], [0.722, 6.56, 6.933], [0.584, 2.193, 5.11], [9.481, 8.067, 1.679], [8.362, 1.438, 11.079], [10.085, 6.039, 5.351], [4.983, 6.893, 1.934], [7.763, 4.89, 5.541], [5.298, 3.849, 5.802], [7.852, 7.355, 6.113], [4.857, 0.429, 9.568], [9.974, 5.667, 10.846], [10.047, 5.522, 2.109], [5.441, 8.085, 7.013], [1.367, 10.524, 1.041], [7.709, 5.48, 9.71], [2.896, 8.717, 7.794], [9.496, 11.007, 7.296], [1.986, 6.786, 2.423], [1.864, 10.053, 9.841], [1.066, 4.791, 5.05], [7.727, 6.328, 1.031], [6.984, 0.422, 7.989], [4.537, 1.617, 4.58], [8.716, 10.651, 9.693], [7.334, 0.549, 4.199], [1.032, 7.422, 4.639], [8.446, 2.027, 2.272], [2.231, 0.319, 5.71], [0.758, 2.927, 9.739], [5.6, 5.423, 11.262], [10.774, 9.934, 2.778], [2.02, 9.344, 3.262], [5.762, 1.475, 2.393], [8.13, 9.746, 3.23], [3.349, 0.68, 2.509], [6.982, 9.876, 5.664], [5.02, 9.135, 9.424], [5.216, 10.697, 3.627], [2.867, 3.135, 6.081], [0.658, 7.924, 8.96], [9.931, 4.041, 8.794], [3.712, 7.512, 4.206], [7.659, 3.793, 0.417], [6.53, 10.621, 11.204], [4.684, 10.562, 7.254], [4.456, 4.385, 2.015], [10.313, 8.847, 6.191], [0.565, 10.211, 7.613], [5.758, 5.834, 4.192], [3.355, 5.967, 0.296], [4.807, 1.822, 7.272], [0.966, 0.49, 3.447], [0.729, 5.381, 9.047], [8.306, 6.668, 3.606], [3.867, 10.047, 0.201], [11.042, 11.208, 5.479], [0.891, 5.381, 0.595], [6.135, 8.48, 3.791], [10.214, 3.314, 0.71], [9.928, 6.581, 8.424], [1.88, 8.064, 0.185]], "P": [[4.614, 0.768, 3.219], [10.642, 10.203, 6.62], [1.03, 0.687, 4.973], [0.158, 6.65, 8.318], [4.596, 5.563, 1.17], [0.193, 3.825, 8.763]], "Si": [[4.503, 9.084, 7.873], [9.312, 9.597, 2.196], [9.278, 5.417, 9.442], [8.497, 6.267, 5.15], [7.195, 5.25, 11.285], [7.151, 1.811, 3.241], [10.681, 4.877, 0.775], [8.09, 11.145, 11.089], [4.373, 2.54, 5.898], [0.342, 6.201, 5.359], [2.292, 9.657, 0.051], [8.159, 10.639, 8.195], [1.559, 9.28, 8.491], [0.988, 10.396, 2.6], [1.336, 3.424, 5.853], [6.959, 8.579, 6.599], [5.081, 10.399, 10.481], [6.764, 10.155, 4.063], [8.877, 6.659, 2.12], [2.245, 7.8, 3.64], [6.379, 4.464, 4.788], [5.205, 7.228, 3.57], [8.708, 2.624, 0.807], [1.964, 6.576, 0.851], [5.349, 0.518, 8.009]]}}, "structure_relaxed_by_dft": {"cubic_cell_side_angstrom": 11.309, "positions_angstrom": {"O": [[7.642, 9.119, 7.969], [6.871, 3.307, 3.796], [9.011, 10.524, 0.921], [0.501, 3.621, 7.275], [0.72, 6.562, 6.933], [0.567, 2.176, 5.132], [9.489, 8.064, 1.689], [8.355, 1.435, 11.068], [10.078, 6.028, 5.37], [4.975, 6.892, 1.933], [7.752, 4.884, 5.55], [5.28, 3.853, 5.787], [7.853, 7.35, 6.117], [4.855, 0.43, 9.564], [9.963, 5.661, 10.841], [10.051, 5.517, 2.111], [5.431, 8.071, 7.006], [1.368, 10.535, 1.039], [7.696, 5.499, 9.7], [2.889, 8.708, 7.786], [9.488, 10.971, 7.275], [1.984, 6.788, 2.42], [1.872, 10.062, 9.835], [1.059, 4.786, 5.046], [7.728, 6.319, 1.04], [6.985, 0.417, 7.985], [4.527, 1.622, 4.57], [8.728, 10.642, 9.684], [7.332, 0.555, 4.202], [1.032, 7.419, 4.639], [8.44, 2.034, 2.262], [2.223, 0.313, 5.724], [0.736, 2.922, 9.729], [5.597, 5.428, 11.268], [10.777, 9.944, 2.779], [2.021, 9.345, 3.261], [5.761, 1.472, 2.393], [8.129, 9.748, 3.225], [3.358, 0.679, 2.504], [6.978, 9.865, 5.663], [5.006, 9.136, 9.418], [5.215, 10.7, 3.629], [2.85, 3.113, 6.091], [0.669, 7.913, 8.966], [9.92, 4.057, 8.776], [3.713, 7.51, 4.204], [7.662, 3.795, 0.4], [6.54, 10.608, 11.19], [4.682, 10.557, 7.251], [4.474, 4.388, 2.021], [10.321, 8.824, 6.171], [0.55, 10.19, 7.614], [5.762, 5.84, 4.187], [3.353, 5.952, 0.309], [4.817, 1.824, 7.262], [0.975, 0.492, 3.464], [0.719, 5.38, 9.042], [8.305, 6.658, 3.61], [3.876, 10.049, 0.212], [11.044, 11.185, 5.48], [0.889, 5.396, 0.579], [6.13, 8.484, 3.774], [10.212, 3.312, 0.701], [9.929, 6.592, 8.421], [1.9, 8.074, 0.185]], "P": [[4.616, 0.77, 3.221], [10.639, 10.175, 6.612], [1.024, 0.68, 4.986], [0.162, 6.649, 8.317], [4.597, 5.562, 1.17], [0.182, 3.828, 8.76]], "Si": [[4.494, 9.076, 7.865], [9.317, 9.598, 2.196], [9.267, 5.429, 9.432], [8.494, 6.259, 5.155], [7.192, 5.256, 11.275], [7.154, 1.816, 3.24], [10.683, 4.873, 0.771], [8.098, 11.137, 11.079], [4.36, 2.54, 5.893], [0.338, 6.2, 5.362], [2.3, 9.669, 0.05], [8.158, 10.625, 8.19], [1.557, 9.274, 8.494], [0.997, 10.405, 2.599], [1.32, 3.42, 5.857], [6.951, 8.566, 6.601], [5.083, 10.398, 10.48], [6.763, 10.15, 4.063], [8.881, 6.654, 2.124], [2.243, 7.799, 3.642], [6.372, 4.468, 4.784], [5.203, 7.23, 3.565], [8.71, 2.624, 0.793], [1.962, 6.583, 0.846], [5.348, 0.518, 8.005]]}}, "run_times": ["melt and quench on the learned potential PET-MAD-S 1.6, 4 runs (96 to 103 atoms): 3,487 to 7,822 s each on 4 vCPUs (AMD EPYC, Intel Xeon).", "r²SCAN+rVV10 relaxation in VASP, 6 runs (96 to 103 atoms): 366 to 611 s each on 16 vCPUs (AMD EPYC, Intel Xeon).", "r²SCAN response to a field in VASP, 4 runs (96 to 99 atoms): 1,470 to 1,872 s each on 16 vCPUs (AMD EPYC).", "r²SCAN response to a field in VASP (again, by damped steps, as the Born charges had missed their sum rule), 2 runs (96 to 99 atoms): 2,274 to 2,673 s each on 16 vCPUs (AMD EPYC).", "r²SCAN+rVV10 force constants in VASP, 4 runs (96 to 99 atoms): 556 to 761 s each on 16 vCPUs (AMD EPYC, Intel Xeon).", "r²SCAN+rVV10 elastic constants in VASP, 6 runs (96 to 103 atoms): 757 to 1,078 s each on 16 vCPUs (AMD EPYC, Intel Xeon).", "HSE06 levels in VASP, 4 runs (96 to 99 atoms): 127 to 220 s each on 16 vCPUs (AMD EPYC, Intel Xeon).", "r²SCAN optical spectrum in VASP, 4 runs (96 to 99 atoms): 426 to 632 s each on 16 vCPUs (AMD EPYC, Intel Xeon).", "melt and quench on the learned potential PET-MAD-S 1.6 (with VASP's single points, to correct its pressure), 2 runs (96 atoms): 4,314 to 6,016 s each on 4 vCPUs (AMD EPYC)."]}